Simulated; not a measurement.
{"material": "amorphous TeO₂", "defect": "interstitial N", "method": "These results are calculated by density functional theory, in the hybrid HSE06 unless a key names another functional. The film is modelled by 6 periodic cells, with no surface, which were chosen from 8 for a low energy and a wide gap. First the learned potential PET-MAD-S 1.6 quenched them from the melt at about 50 K/ps, with springs to keep hot anions from pairing. r²SCAN then aged each by keeping whichever of over 100 local disturbances lowered it, and r²SCAN+rVV10 relaxed it to zero stress. Plain r²SCAN then relaxed its atoms once more. Each site is a random hollow of a cell. The film only relaxes about the defect, and isn't melted or annealed with it, so an impurity that was there during growth may be bonded otherwise. The search can move the defect by a bond or more, and to another place at each charge. Our plane-wave PAW DFT code relaxed each charge at fixed volume and spin, first in r²SCAN (500 eV) from distorted starts and from the neighbouring charges' structures, and then in HSE06 (450 eV) from the best of those, at Γ. Spin–orbit coupling and zero-point motion are left out. Charged cells have Kumagai and Oba's correction, and vertical levels that of Gake et al., both in our own code, with the film's dielectric constants from perturbation theory in r²SCAN, at Γ in one to three of its cells.", "known_error": "In our tests, mostly on vacancies, H and main-group guests in oxides and nitrides, a site's thermodynamic level in HSE06 moved by 0.05 eV in VASP at the same structures (root mean square), by 0.2 in a cell four times as large, and by 0.2 with 60% more starts, which moved a mean of six sites by 0.1. Most hardly moved, and a few by 1 eV or more. Those starts moved HSE06's vertical levels by 0.4 eV, and formation energies in both HSE06 and r²SCAN by 0.2, apart from two sites in Si₃N₄. Where we compared them, HSE06's gaps of such cells lay from about 1.5 eV under measured ones (SiO₂ and AlN) to about 1 over (Nb₂O₅), so whether a level near an edge is in a real film's gap isn't settled.", "check_against_measurements": "In HSE06, eleven vertical levels in amorphous oxides were 0.9 eV from measured absorption, photoemission and detrapping energies (root mean square), which misses our bar of 0.6, though an absorption also has the attraction that these leave out. The error in a change was 1.2 eV, against 2.1 for predicting none. HSE06's thermodynamic levels in two silicate glasses failed against redox potentials in melts: under 80% of pairs were in order, and changes were worse than predicting none. A melt compensates each charge and these cells don't, and the errors follow the defect's charge, by about 1 eV for each unit.", "definitions": "A level is the Fermi level at which two relaxed charges are equal in energy, whatever barrier lies between them. A vertical level keeps the atoms of its first charge, and has no attraction between electron and hole. Each method's edges are its own highest filled and lowest empty levels of the same cell with nothing added. They can be tail states, and they and the film's own traps can lie on the miscoordinated atoms that a fast quench leaves. U is the level at which a charge gains an electron less that at which it loses one. It is given only at sites where every carrier is on or beside the defect, so its mean needn't be the difference of the mean levels. A carrier counts as spread if under about half of it lies in a sphere of 15 atoms' volume. So small a cell can't hold a shallow, hydrogen-like state. A state with no unpaired electron is spin-restricted. Each method has its own state of each charge, which is the lowest that it found, except that one with a spread carrier has to be 0.7 eV lower to count, and one with a carrier trapped elsewhere 0.5 eV. Charges that weren't tried can be lower, as the film itself can trap further carriers. A bond is any contact within 0.45 Å of the covalent radii's sum that no third atom bridges at over 80°. Formation energies have the Fermi level at the method's own valence edge, and exchange atoms with N₂ molecules. They leave out what the glass itself gained, where undoing the defect shows a gain. An atom's spin or share is that in its Voronoi cell.", "charges_tried": ["+1", "0", "−1", "−2", "−3"], "site": "6 of 6", "place_angstrom": [11.22, 8.15, 8.03], "the_host_cells_atoms_by_number_of_bonds_in_r2scan": {"O": {"1": 6, "2": 59, "3": 3}, "Te": {"3": 7, "4": 23, "5": 4}}, "structure_before_relaxing_made_from_the_r2scan_host": {"lattice_angstrom": [[11.893, 0.335, 0.009], [0.335, 11.0, 0.235], [0.012, 0.231, 12.333]], "positions_angstrom": {"O1": [7.55, 8.55, 1.08], "O2": [6.77, 0.76, 7.57], "O3": [0.49, 6.57, 5.17], "O4": [11.77, 10.83, 11.58], "O5": [7.14, 11.31, 1.65], "O6": [11.79, 1.25, 8.59], "O7": [9.92, 4.62, 5.18], "O8": [5.36, 3.52, 10.26], "O9": [9.12, 1.61, 8.93], "O10": [6.45, 7.18, 3.12], "O11": [2.31, 1.28, 10.06], "O12": [8.0, 2.45, 2.32], "O13": [5.99, 5.73, 5.47], "O14": [1.18, 7.8, 7.3], "O15": [2.62, 2.95, 5.1], "O16": [5.87, 5.89, 0.74], "O17": [2.37, 4.57, 7.22], "O18": [4.67, 8.47, 11.64], "O19": [0.33, 5.23, 8.66], "O20": [9.49, 1.94, 4.45], "O21": [5.15, 10.5, 9.87], "O22": [4.75, 3.03, 7.01], "O23": [12.02, 5.08, 3.08], "O24": [9.6, 10.71, 3.03], "O25": [7.17, 8.66, 9.95], "O26": [8.67, 8.79, 7.75], "O27": [10.53, 3.58, 7.85], "O28": [7.69, 4.19, 4.2], "O29": [2.49, 6.7, 11.8], "O30": [4.27, 6.38, 3.49], "O31": [3.87, 4.59, 1.78], "O32": [3.88, 9.08, 4.12], "O33": [2.95, 2.08, 1.41], "O34": [7.34, 9.42, 3.81], "O35": [8.97, 10.5, 5.77], "O36": [11.97, 7.04, 1.03], "O37": [1.68, 7.37, 3.15], "O38": [3.4, 7.02, 5.8], "O39": [10.39, 8.61, 10.47], "O40": [5.71, 2.93, 1.18], "O41": [11.02, 10.19, 7.47], "O42": [11.5, 9.58, 4.54], "O43": [5.98, 11.1, 5.32], "O44": [7.02, 6.63, 7.92], "O45": [2.05, 9.34, 12.25], "O46": [8.48, 6.97, 4.86], "O47": [4.93, 9.66, 1.68], "O48": [6.75, 1.27, 10.22], "O49": [10.68, 5.1, 12.23], "O50": [0.17, 1.71, 5.9], "O51": [1.97, 10.31, 7.0], "O52": [6.76, 5.85, 10.38], "O53": [2.38, 4.11, 10.01], "O54": [2.14, 0.41, 4.41], "O55": [8.4, 6.03, 1.86], "O56": [5.5, 9.28, 7.5], "O57": [9.94, 6.26, 7.27], "O58": [1.45, 4.14, 0.64], "O59": [4.45, 5.66, 8.64], "O60": [4.56, 1.49, 11.74], "O61": [11.83, 10.4, 1.81], "O62": [11.96, 3.03, 10.88], "O63": [12.06, 2.37, 2.12], "O64": [8.02, 4.12, -0.04], "O65": [9.77, 2.14, 0.13], "O66": [2.4, 10.34, 2.27], "O67": [8.94, 10.88, 11.44], "O68": [3.01, 8.86, 9.11], "Te69": [5.48, 11.16, 7.09], "Te70": [7.69, 6.2, 12.4], "Te71": [3.32, 7.79, 0.53], "Te72": [5.19, 7.44, 4.88], "Te73": [11.39, 11.17, 3.56], "Te74": [8.03, 11.14, 4.19], "Te75": [7.47, 2.13, 0.58], "Te76": [11.85, 6.94, 3.16], "Te77": [4.01, 3.16, 0.29], "Te78": [0.59, 5.75, 12.0], "Te79": [1.16, 2.48, 9.3], "Te80": [8.04, 5.36, 5.77], "Te81": [1.28, 10.76, 0.58], "Te82": [9.39, 3.54, 3.5], "Te83": [11.35, 5.13, 6.92], "Te84": [6.1, 4.81, 8.95], "Te85": [4.83, 1.62, 9.88], "Te86": [1.46, 3.27, 2.43], "Te87": [3.81, 4.18, 5.95], "Te88": [10.31, 9.65, 11.97], "Te89": [1.27, 9.33, 8.45], "Te90": [10.04, 9.01, 6.4], "Te91": [10.11, 3.62, 11.16], "Te92": [8.23, 7.83, 2.92], "Te93": [1.81, 8.01, 5.26], "Te94": [4.98, 8.68, 9.41], "Te95": [2.32, 5.6, 8.85], "Te96": [10.45, 1.68, 7.33], "Te97": [3.95, 10.72, 3.24], "Te98": [8.3, 7.42, 9.07], "Te99": [8.28, 11.15, 9.47], "Te100": [6.38, 9.96, 0.51], "Te101": [1.98, 1.24, 6.09], "Te102": [5.51, 5.2, 2.56], "N103": [11.22, 8.15, 8.03]}}, "gap_in_hse06_ev": 3.91, "gap_in_r2scan_ev": 3.09, "levels": [{"charges": "+1/0", "above_valence_edge_in_hse06_ev": 1.91, "below_conduction_edge_in_hse06_ev": 2.0, "above_valence_edge_in_r2scan_ev": 1.41}, {"charges": "0/−1", "above_valence_edge_in_hse06_ev": 1.47, "below_conduction_edge_in_hse06_ev": 2.44, "above_valence_edge_in_r2scan_ev": 1.01}, {"charges": "−1/−2", "above_valence_edge_in_hse06_ev": 2.79, "below_conduction_edge_in_hse06_ev": 1.12, "above_valence_edge_in_r2scan_ev": 2.06}, {"charges": "−2/−3", "above_valence_edge_in_hse06_ev": 1.08, "below_conduction_edge_in_hse06_ev": 2.83, "above_valence_edge_in_r2scan_ev": 0.69}, {"charges": "+1/−1", "above_valence_edge_in_hse06_ev": 1.69, "below_conduction_edge_in_hse06_ev": 2.22, "above_valence_edge_in_r2scan_ev": 1.21}, {"charges": "−1/−3", "above_valence_edge_in_hse06_ev": 1.93, "below_conduction_edge_in_hse06_ev": 1.98, "above_valence_edge_in_r2scan_ev": 1.37}], "vertical_levels": [{"from_charge": "+1", "to_charge": "0", "above_valence_edge_in_hse06_ev": 3.37, "below_conduction_edge_in_hse06_ev": 0.54}, {"from_charge": "0", "to_charge": "−1", "above_valence_edge_in_hse06_ev": 3.14, "below_conduction_edge_in_hse06_ev": 0.77}, {"from_charge": "−1", "to_charge": "0", "above_valence_edge_in_hse06_ev": -0.01, "below_conduction_edge_in_hse06_ev": 3.92, "notes_on_hse06": ["Here it lies within the valence band."]}, {"from_charge": "−2", "to_charge": "−3", "above_valence_edge_in_hse06_ev": 2.68, "below_conduction_edge_in_hse06_ev": 1.23}], "u_by_charge_in_hse06_ev": {"0": -0.45, "−1": 1.32, "−2": -1.71}, "states_in_hse06": [{"charge": "+1", "unpaired_electrons": 0, "carriers": "on or beside the defect", "lowest_of_the_charges_tried_at_fermi_levels": "below 1.69 eV", "formation_energy_in_hse06_ev": 1.19, "formation_energy_in_r2scan_ev": 1.43, "correction_included_in_hse06_ev": 0.11, "bonds_of_the_added_N": "O at 1.15, Te at 2.33 Å", "new_bonds_between_anions": ["O14–N103 at 1.15 Å"], "other_minima": [{"uncorrected_energy_over_this_in_hse06_ev": 0.24, "unpaired_electrons": 2}], "unpaired_electrons_tried_in_either_method": [0, 2], "starts": {"HSE06": 2, "r²SCAN": 33}, "largest_force_ev_per_angstrom": 0.026, "relaxed_positions_of_atoms_that_moved_over_0.15_angstrom": {"O3": [0.63, 6.68, 5.35], "O7": [10.1, 4.64, 5.1], "O8": [5.34, 3.66, 10.06], "O9": [9.06, 1.41, 8.77], "O11": [1.92, 0.59, 9.7], "O14": [0.5, 7.09, 8.68], "O15": [2.44, 3.21, 5.44], "O17": [2.4, 4.47, 7.86], "O19": [1.1, 4.86, 10.14], "O21": [5.44, 10.44, 9.8], "O22": [4.69, 2.88, 7.12], "O23": [12.2, 5.16, 3.28], "O25": [7.15, 8.44, 9.89], "O27": [10.41, 3.46, 7.67], "O28": [7.82, 4.28, 4.1], "O36": [12.03, 7.07, 1.34], "O37": [1.67, 7.58, 3.31], "O39": [10.14, 8.55, 10.64], "O44": [7.27, 6.48, 7.79], "O48": [6.75, 1.51, 10.06], "O51": [1.98, 10.43, 7.23], "O52": [6.95, 5.72, 10.18], "O53": [2.87, 2.86, 10.3], "O54": [2.34, 0.58, 4.57], "O55": [8.5, 6.09, 1.74], "O57": [10.16, 6.16, 7.3], "O58": [1.42, 4.31, 0.64], "O59": [4.78, 5.52, 8.14], "O60": [4.7, 1.62, 11.71], "O62": [12.03, 2.67, 11.09], "O63": [12.04, 2.54, 2.16], "O65": [9.78, 2.04, 0.31], "O66": [2.26, 10.51, 2.42], "O68": [3.05, 9.05, 9.26], "Te78": [0.46, 5.9, 12.05], "Te79": [1.22, 2.41, 9.51], "Te82": [9.38, 3.46, 3.34], "Te83": [11.22, 4.85, 6.61], "Te84": [6.38, 4.72, 8.71], "Te85": [4.79, 1.84, 9.83], "Te87": [3.73, 4.28, 6.43], "Te88": [10.13, 9.71, 12.04], "Te89": [1.45, 10.09, 8.98], "Te91": [10.21, 3.4, 11.28], "Te93": [1.92, 8.11, 5.18], "Te95": [2.81, 5.47, 9.51], "Te96": [10.34, 1.5, 7.23], "Te99": [8.06, 11.14, 9.45], "Te101": [1.94, 1.42, 6.2], "N103": [13.47, 7.35, 8.28]}}, {"charge": "0", "unpaired_electrons": 1, "carriers": "on or beside the defect", "formation_energy_in_hse06_ev": 3.1, "formation_energy_in_r2scan_ev": 2.83, "bonds_of_the_added_N": "O at 1.26, Te at 2.13, Te at 2.26 Å", "new_bonds_between_anions": ["O38–N103 at 1.26 Å"], "atoms_with_most_spin": [{"atom": "N103", "spin": 0.56}, {"atom": "O38", "spin": 0.37, "from_the_added_atom_angstrom": 1.3, "bonds": "N at 1.26, Te at 2.42 Å"}], "unpaired_electrons_tried_in_either_method": [1, 3], "starts": {"HSE06": 1, "r²SCAN": 38}, "largest_force_ev_per_angstrom": 0.035, "relaxed_positions_of_atoms_that_moved_over_0.15_angstrom": {"O2": [6.46, 0.87, 7.57], "O3": [0.54, 7.36, 4.48], "O4": [11.91, 10.5, 11.45], "O5": [6.94, 11.32, 1.72], "O6": [11.4, 1.44, 8.62], "O7": [10.09, 4.53, 5.16], "O8": [5.15, 3.66, 10.23], "O9": [8.8, 1.96, 8.47], "O11": [1.71, 0.2, 9.48], "O13": [6.21, 5.83, 5.35], "O14": [0.0, 8.38, 6.82], "O15": [2.69, 3.07, 5.32], "O16": [5.91, 5.81, 0.86], "O17": [2.33, 4.73, 7.43], "O18": [5.25, 8.53, 11.59], "O19": [0.38, 6.02, 8.48], "O20": [9.79, 1.93, 4.24], "O21": [5.43, 10.24, 9.5], "O22": [4.24, 2.68, 7.61], "O23": [12.0, 5.54, 2.95], "O24": [9.4, 10.57, 3.26], "O25": [7.49, 8.47, 9.96], "O26": [8.92, 8.82, 7.76], "O27": [10.96, 3.93, 7.9], "O28": [7.85, 4.11, 4.2], "O29": [2.52, 6.51, 11.87], "O33": [2.89, 2.14, 1.69], "O34": [7.18, 9.32, 3.96], "O35": [8.52, 10.84, 5.92], "O36": [11.74, 6.95, 0.47], "O37": [1.92, 7.19, 2.19], "O38": [3.45, 6.78, 6.0], "O39": [10.29, 8.72, 10.17], "O40": [5.66, 2.93, 1.35], "O41": [10.57, 10.88, 7.37], "O42": [11.58, 10.49, 4.83], "O43": [5.84, 11.12, 5.39], "O44": [7.35, 6.49, 8.1], "O45": [2.28, 9.16, 12.33], "O46": [8.65, 6.89, 4.63], "O47": [4.79, 9.65, 1.56], "O48": [6.74, 1.53, 10.17], "O49": [10.71, 4.91, 11.85], "O50": [0.28, 1.8, 5.99], "O51": [1.74, 10.22, 7.19], "O52": [6.38, 5.94, 10.53], "O53": [2.76, 2.49, 10.4], "O54": [2.28, 0.44, 4.48], "O56": [5.93, 8.98, 7.27], "O57": [9.92, 6.41, 7.17], "O58": [1.32, 4.07, 0.73], "O59": [4.83, 5.4, 8.13], "O60": [4.66, 1.58, 11.87], "O61": [11.84, 9.91, 1.73], "O62": [12.14, 2.81, 10.85], "O63": [12.0, 2.85, 2.86], "O65": [10.22, 1.99, 0.46], "O66": [2.29, 10.26, 2.42], "O67": [9.21, 11.18, 11.18], "O68": [2.0, 8.35, 9.2], "Te69": [5.37, 10.73, 7.28], "Te71": [3.21, 7.46, 0.77], "Te72": [5.36, 7.55, 4.74], "Te73": [11.0, 11.51, 3.33], "Te74": [7.53, 11.14, 4.35], "Te75": [7.29, 2.01, 0.76], "Te76": [11.97, 7.39, 2.61], "Te77": [3.91, 3.05, 0.44], "Te78": [0.6, 5.5, 11.79], "Te79": [1.26, 2.07, 9.28], "Te81": [1.25, 10.41, 0.66], "Te82": [9.57, 3.65, 3.45], "Te83": [11.45, 5.41, 6.86], "Te84": [6.34, 4.81, 9.06], "Te85": [4.67, 1.86, 9.94], "Te86": [1.45, 3.7, 2.67], "Te87": [3.93, 4.17, 6.58], "Te88": [10.21, 9.7, 11.72], "Te89": [0.85, 9.84, 8.82], "Te90": [9.96, 9.49, 6.25], "Te91": [10.24, 3.16, 11.26], "Te93": [1.32, 8.84, 5.54], "Te94": [5.58, 8.39, 9.7], "Te95": [2.24, 6.43, 8.58], "Te96": [10.36, 1.96, 7.14], "Te98": [8.81, 7.37, 8.95], "Te99": [8.11, 11.47, 9.27], "Te100": [6.22, 9.92, 0.41], "Te101": [2.1, 1.41, 6.07], "N103": [14.46, 7.7, 6.71]}}, {"charge": "−1", "unpaired_electrons": 0, "carriers": "on or beside the defect", "lowest_of_the_charges_tried_at_fermi_levels": "above 1.69 eV and below 1.93 eV", "formation_energy_in_hse06_ev": 4.57, "formation_energy_in_r2scan_ev": 3.85, "correction_included_in_hse06_ev": -0.15, "bonds_of_the_added_N": "O at 1.39, Te at 2.06, Te at 2.10 Å", "new_bonds_between_anions": ["O38–N103 at 1.39 Å"], "unpaired_electrons_tried_in_either_method": [0, 2], "starts": {"HSE06": 1, "r²SCAN": 43}, "largest_force_ev_per_angstrom": 0.042, "relaxed_positions_of_atoms_that_moved_over_0.15_angstrom": {"O2": [6.44, 0.85, 7.56], "O3": [0.69, 7.26, 4.58], "O4": [11.92, 10.51, 11.47], "O5": [6.89, 11.31, 1.71], "O6": [11.39, 1.48, 8.63], "O7": [10.06, 4.56, 5.1], "O8": [5.18, 3.69, 10.17], "O9": [8.78, 1.95, 8.46], "O11": [1.67, 0.26, 9.54], "O13": [6.18, 5.77, 5.4], "O14": [0.01, 8.4, 6.87], "O15": [2.58, 3.1, 5.33], "O16": [6.0, 5.8, 0.78], "O17": [2.33, 4.83, 7.39], "O18": [5.21, 8.53, 11.58], "O19": [0.47, 6.12, 8.49], "O20": [9.75, 1.96, 4.23], "O21": [5.33, 10.27, 9.5], "O22": [4.19, 2.71, 7.56], "O23": [11.99, 5.54, 2.96], "O24": [9.34, 10.62, 3.16], "O25": [7.44, 8.52, 9.91], "O26": [8.97, 8.88, 7.76], "O27": [11.07, 3.99, 7.93], "O29": [2.5, 6.55, 11.86], "O31": [3.92, 4.76, 1.76], "O33": [2.9, 2.24, 1.68], "O34": [7.16, 9.32, 3.88], "O35": [8.54, 10.82, 5.84], "O36": [11.73, 7.01, 0.56], "O37": [1.96, 7.19, 2.22], "O38": [3.47, 6.77, 5.88], "O39": [10.28, 8.68, 10.26], "O41": [10.58, 10.93, 7.33], "O42": [11.46, 10.5, 4.8], "O43": [5.83, 11.05, 5.38], "O44": [7.35, 6.54, 8.02], "O45": [2.29, 9.18, 12.37], "O46": [8.62, 6.9, 4.65], "O47": [4.77, 9.6, 1.59], "O48": [6.72, 1.52, 10.16], "O49": [10.68, 4.98, 11.9], "O51": [1.77, 10.25, 7.26], "O52": [6.44, 5.96, 10.45], "O53": [2.75, 2.57, 10.38], "O54": [2.3, 0.46, 4.51], "O56": [5.9, 8.97, 7.34], "O57": [9.94, 6.42, 7.21], "O58": [1.32, 4.14, 0.72], "O59": [4.83, 5.42, 8.07], "O60": [4.65, 1.62, 11.84], "O61": [11.83, 9.96, 1.74], "O62": [12.12, 2.91, 10.84], "O63": [12.06, 2.86, 2.85], "O65": [10.21, 2.03, 0.43], "O66": [2.28, 10.31, 2.44], "O67": [9.21, 11.19, 11.16], "O68": [1.98, 8.41, 9.27], "Te69": [5.35, 10.73, 7.26], "Te71": [3.22, 7.47, 0.77], "Te73": [10.95, 11.53, 3.32], "Te74": [7.54, 11.12, 4.29], "Te75": [7.26, 1.97, 0.75], "Te76": [12.03, 7.39, 2.73], "Te78": [0.57, 5.59, 11.82], "Te79": [1.24, 2.14, 9.29], "Te80": [8.14, 5.39, 5.65], "Te81": [1.25, 10.44, 0.68], "Te82": [9.55, 3.67, 3.42], "Te83": [11.53, 5.5, 6.94], "Te84": [6.35, 4.83, 8.98], "Te85": [4.66, 1.89, 9.93], "Te86": [1.49, 3.72, 2.65], "Te87": [3.89, 4.19, 6.52], "Te88": [10.21, 9.72, 11.76], "Te89": [0.85, 9.89, 8.89], "Te90": [10.02, 9.51, 6.19], "Te91": [10.2, 3.25, 11.26], "Te93": [1.46, 8.74, 5.68], "Te94": [5.54, 8.42, 9.66], "Te95": [2.35, 6.56, 8.51], "Te96": [10.36, 1.97, 7.13], "Te98": [8.79, 7.41, 8.91], "Te99": [8.1, 11.46, 9.27], "Te100": [6.17, 9.87, 0.4], "Te101": [2.06, 1.42, 6.1], "N103": [14.69, 7.91, 6.79]}}, {"charge": "−2", "unpaired_electrons": 1, "carriers": "on or beside the defect", "formation_energy_in_hse06_ev": 7.36, "formation_energy_in_r2scan_ev": 5.91, "correction_included_in_hse06_ev": -0.09, "bonds_of_the_added_N": "Te at 1.99, Te at 2.02 Å", "atoms_with_most_spin": [{"atom": "N103", "spin": 0.84}], "unpaired_electrons_tried_in_either_method": [1], "starts": {"HSE06": 2, "r²SCAN": 41}, "largest_force_ev_per_angstrom": 0.03, "relaxed_positions_of_atoms_that_moved_over_0.15_angstrom": {"O2": [6.34, 0.99, 7.61], "O3": [0.01, 7.66, 4.11], "O4": [12.03, 10.49, 11.34], "O5": [6.94, 11.3, 1.7], "O6": [11.49, 1.3, 8.61], "O7": [10.04, 4.58, 4.97], "O8": [5.19, 3.55, 10.33], "O9": [8.81, 1.96, 8.37], "O11": [1.93, 0.2, 9.24], "O13": [6.22, 5.81, 5.52], "O14": [-0.21, 8.39, 6.69], "O15": [3.32, 2.74, 5.15], "O16": [5.95, 5.76, 0.94], "O17": [3.04, 4.84, 6.57], "O18": [5.41, 8.41, 11.58], "O19": [0.92, 5.4, 8.35], "O20": [9.78, 2.05, 4.17], "O21": [5.72, 10.11, 9.49], "O22": [3.81, 2.48, 7.84], "O23": [11.86, 5.61, 2.76], "O24": [9.34, 10.65, 3.26], "O25": [7.73, 8.3, 10.02], "O26": [8.95, 8.56, 7.65], "O27": [10.87, 3.74, 7.96], "O29": [2.6, 6.42, 11.8], "O30": [4.25, 6.44, 3.9], "O31": [3.84, 4.85, 1.91], "O32": [3.87, 9.15, 4.36], "O33": [2.86, 2.28, 1.79], "O34": [7.14, 9.38, 3.95], "O35": [8.46, 11.01, 5.91], "O36": [11.79, 6.94, 0.1], "O37": [1.78, 7.12, 2.07], "O38": [4.06, 7.39, 6.6], "O39": [10.53, 8.71, 9.92], "O40": [5.63, 2.93, 1.49], "O41": [10.37, 10.79, 7.54], "O42": [11.43, 10.74, 5.0], "O43": [5.76, 11.2, 5.42], "O44": [7.58, 6.22, 8.27], "O45": [2.35, 9.08, 12.22], "O46": [8.59, 6.94, 4.74], "O47": [4.86, 9.5, 1.59], "O48": [6.83, 1.48, 10.2], "O49": [10.81, 4.82, 11.68], "O50": [0.7, 2.06, 6.13], "O51": [1.75, 10.07, 6.96], "O52": [6.28, 5.9, 10.6], "O53": [2.75, 2.41, 10.46], "O54": [2.06, 0.51, 4.15], "O55": [8.54, 6.14, 1.86], "O56": [6.32, 9.03, 7.15], "O57": [10.21, 6.27, 7.27], "O59": [5.21, 4.94, 8.08], "O60": [4.64, 1.59, 12.02], "O61": [11.88, 9.74, 1.58], "O62": [12.17, 2.61, 10.83], "O63": [11.91, 2.94, 2.79], "O65": [10.22, 1.95, 0.43], "O66": [2.35, 10.0, 2.32], "O67": [9.38, 11.15, 10.93], "O68": [2.39, 8.33, 8.93], "Te69": [5.45, 10.62, 7.3], "Te71": [3.18, 7.37, 0.76], "Te72": [5.3, 7.54, 5.16], "Te73": [10.93, 11.59, 3.41], "Te74": [7.46, 11.2, 4.34], "Te75": [7.2, 2.03, 0.76], "Te76": [11.77, 7.45, 2.3], "Te77": [3.93, 3.17, 0.57], "Te78": [0.72, 5.41, 11.58], "Te79": [1.3, 2.04, 9.22], "Te80": [8.18, 5.36, 5.65], "Te81": [1.3, 10.3, 0.62], "Te82": [9.5, 3.75, 3.3], "Te83": [11.67, 5.16, 6.94], "Te84": [6.59, 4.63, 9.29], "Te85": [4.62, 1.78, 10.09], "Te86": [1.34, 3.82, 2.64], "Te87": [4.48, 3.63, 6.55], "Te88": [10.34, 9.65, 11.49], "Te89": [1.15, 9.69, 8.72], "Te90": [9.88, 9.53, 6.22], "Te91": [10.3, 3.05, 11.19], "Te93": [1.18, 8.67, 5.4], "Te94": [5.84, 8.24, 9.75], "Te95": [2.78, 6.41, 7.77], "Te96": [10.38, 1.84, 7.21], "Te98": [9.09, 7.21, 8.93], "Te99": [8.08, 11.43, 9.2], "Te100": [6.25, 9.86, 0.44], "Te101": [2.33, 1.25, 5.87], "Te102": [5.46, 5.32, 2.83], "N103": [13.47, 7.22, 6.27]}}, {"charge": "−3", "unpaired_electrons": 0, "lowest_of_the_charges_tried_at_fermi_levels": "above 1.93 eV", "formation_energy_in_hse06_ev": 8.44, "formation_energy_in_r2scan_ev": 6.6, "correction_included_in_hse06_ev": 0.08, "bonds_of_the_added_N": "Te at 1.91, Te at 1.95, Te at 2.42 Å", "unpaired_electrons_tried_in_either_method": [0], "starts": {"HSE06": 1, "r²SCAN": 23}, "largest_force_ev_per_angstrom": 0.031, "relaxed_positions_of_atoms_that_moved_over_0.15_angstrom": {"O1": [7.43, 8.67, 0.95], "O2": [6.35, 0.91, 7.62], "O3": [0.24, 7.29, 4.21], "O4": [11.84, 10.58, 11.44], "O5": [7.03, 11.33, 1.53], "O6": [11.5, 1.04, 8.61], "O7": [10.18, 4.69, 4.84], "O8": [5.07, 3.46, 10.31], "O9": [8.8, 1.82, 8.61], "O11": [1.94, 0.11, 9.47], "O13": [6.4, 5.9, 5.5], "O14": [-0.5, 8.16, 6.64], "O15": [3.29, 2.48, 5.19], "O16": [5.85, 5.82, 0.88], "O17": [3.38, 4.75, 6.32], "O18": [4.97, 8.35, 11.48], "O19": [1.4, 4.58, 8.41], "O20": [9.82, 2.1, 4.18], "O21": [5.45, 10.04, 9.35], "O22": [3.82, 2.36, 7.82], "O23": [11.85, 5.52, 2.56], "O24": [9.35, 10.74, 3.15], "O25": [7.38, 8.3, 9.99], "O26": [9.02, 8.02, 7.66], "O27": [10.87, 3.54, 8.12], "O28": [7.88, 4.21, 4.16], "O29": [2.6, 6.5, 11.69], "O30": [4.33, 6.37, 3.88], "O31": [3.88, 4.72, 1.97], "O32": [3.88, 9.08, 4.31], "O33": [2.83, 2.26, 1.77], "O34": [7.17, 9.42, 3.87], "O35": [8.49, 11.19, 5.77], "O36": [11.8, 7.0, 0.08], "O37": [1.84, 7.12, 1.97], "O38": [4.09, 7.34, 6.52], "O39": [10.3, 8.82, 10.02], "O40": [5.67, 2.92, 1.37], "O41": [10.09, 10.64, 7.69], "O42": [11.21, 10.59, 5.17], "O43": [5.79, 11.24, 5.35], "O44": [7.91, 5.74, 8.45], "O45": [2.23, 9.17, 12.15], "O46": [8.74, 7.03, 4.51], "O49": [10.86, 4.84, 11.82], "O50": [0.54, 1.99, 6.01], "O51": [1.66, 9.77, 7.23], "O52": [6.21, 5.77, 10.54], "O53": [2.64, 2.43, 10.43], "O54": [1.95, 0.32, 4.24], "O55": [8.46, 6.21, 1.72], "O56": [6.43, 9.06, 7.02], "O57": [10.87, 6.19, 8.81], "O59": [5.48, 4.63, 7.93], "O60": [4.48, 1.51, 12.03], "O61": [11.83, 9.82, 1.67], "O62": [12.06, 2.6, 10.78], "O63": [11.91, 2.88, 2.6], "O65": [9.98, 2.02, 0.29], "O66": [2.35, 10.0, 2.27], "O67": [9.1, 11.05, 11.18], "O68": [2.95, 8.36, 9.16], "Te69": [5.46, 10.58, 7.22], "Te71": [3.24, 7.5, 0.57], "Te72": [5.36, 7.56, 5.07], "Te73": [10.96, 11.54, 3.57], "Te74": [7.45, 11.27, 4.25], "Te75": [7.34, 2.13, 0.66], "Te76": [11.88, 7.4, 2.34], "Te77": [3.93, 3.13, 0.53], "Te78": [0.73, 5.47, 11.57], "Te79": [1.23, 1.94, 9.2], "Te80": [8.35, 5.5, 5.53], "Te81": [1.21, 10.37, 0.66], "Te82": [9.61, 3.77, 3.26], "Te83": [11.74, 5.25, 7.44], "Te84": [6.69, 4.41, 9.36], "Te85": [4.47, 1.71, 10.1], "Te86": [1.37, 3.75, 2.55], "Te87": [4.62, 3.33, 6.48], "Te88": [10.22, 9.64, 11.66], "Te89": [1.46, 9.44, 9.06], "Te90": [9.74, 9.48, 6.29], "Te91": [10.24, 3.21, 11.11], "Te92": [8.16, 7.98, 2.76], "Te93": [1.15, 8.23, 5.72], "Te94": [5.5, 8.18, 9.67], "Te95": [3.07, 6.11, 7.65], "Te97": [3.79, 10.61, 3.3], "Te98": [9.02, 7.15, 9.29], "Te99": [8.01, 11.3, 9.33], "Te100": [6.19, 10.0, 0.41], "Te101": [2.15, 1.13, 5.94], "Te102": [5.51, 5.3, 2.76], "N103": [13.32, 6.97, 6.83]}}]}